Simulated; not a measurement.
{"formula": "FeVAsO6", "space_group": "P4_2nm", "property": "lattice thermal conductivity", "of": {"temperature_K": 600}, "method": {"name": "the phonons' Boltzmann equation with three-phonon, four-phonon and isotope scattering but none by spins, and wave-like tunnelling between branches, on forces from r²SCAN+U", "program": "The DFT code, phono3py 4.13 and FourPhonon 1.3, with our own scripts for the force constants", "known_error": "In our test of r²SCAN near 300 K on 44 crystals that are bonded in three dimensions, it lay typically 13% above single crystals' measured values and 50% above polycrystals', and one in ten was off by a factor of 2. None of those was a metal or a magnet, or held hydrogen."}, "notes": ["The crystal is taken as perfectly ordered, and any mixing of its elements on one kind of site, as in a solid solution, would usually lower the conductivity, and greatly if their masses differ widely.", "The conductivity is a mean over directions, for the perfect lattice as it is at 0 K, whether or not that survives to this temperature.", "The force constants were fitted to the forces in 40 randomly displaced supercells, with Born charges found by perturbation theory with PBEsol+U, on the crystal as relaxed in that, with a U of 3.5 eV on Fe and 2.4 eV on V.", "The forces are those of the antiferromagnetic state that was calculated, at 0 K. Heat that the spins carry is left out, and so is their scattering of phonons. That scattering would lower the lattice's part, above all where the spins are disordered. In our test at 300 K, MnF₂, MnO and MnTe, and NiO and Fe₂O₃ with a U, came out at 0.7 to 1.4 times their measured conductivities, but Cr₂O₃ at 3.4 times.", "The strongest bonds set the cubic forces' share, which says little of a loosely held atom.", "The carriers' medians are weighted by the heat that each mode carries, and that of the free path needn't be the product of the other two. These medians follow whichever modes still carry the heat, so more scattering can raise them.", "Branches are counted from the lowest at each wavevector.", "The phonons' mesh has 405 wavevectors, and a listed mode's share of the heat is that of all its equivalent wavevectors together. The modes nearest Γ also stand for the longer waves that the mesh misses, so their shares, and those of the lowest frequencies, depend on the mesh.", "Tunnelling between branches is in the conductivity, and is left out of the shares of the heat and of the medians.", "The heat capacity and the diffusivity too are the vibrations' alone.", "Wavevectors q are in the reciprocal axes of the conventional cell.", "The remaining notes are on the crystal's structure and ground state.", "In our tests on oxides, the gap in r²SCAN with a U missed measured ones by 0.5 eV on average, and was about as often too wide as too narrow.", "r²SCAN+U can choose the wrong magnetic order, or give one to a crystal that really has none."], "structure": {"cell": {"a": 4.467, "c": 8.793}, "sites": [["Fe", "2a", 0, 0, 0], ["V", "2a", 0, 0, 0.3298], ["As", "2a", 0, 0, 0.6626], ["O", "4c", 0.1858, 0.1858, 0.5016], ["O", "4c", 0.1973, 0.1973, 0.817], ["O", "4c", 0.2103, 0.2103, 0.1657]], "relaxed_in": "r²SCAN+U (U = 2.5 eV on Fe and 1 eV on V)", "starting_structure": "a guess, made by putting other elements into another crystal's structure, and relaxing or resizing it with learned potentials"}, "values": {"conductivity_W_per_m_K": 6.4, "conductivity_by_axis_W_per_m_K": {"a": 6.1, "b": 6.1, "c": 7.1}, "isotopically_pure_conductivity_W_per_m_K": 6.4, "conductivity_in_100_nm_grains_W_per_m_K": 5.1, "conductivity_by_axis_within_one_100_nm_grain_W_per_m_K": {"a": 5.0, "b": 5.0, "c": 5.4}, "frequency_below_which_heat_is_carried_in_100_nm_grains_cm-1": {"50%": 125, "90%": 311}, "percent_of_heat_by_the_lowest_three_branches_in_100_nm_grains": 58, "lattice_thermal_diffusivity_mm2_per_s": 1.7, "isochoric_heat_capacity_MJ_per_m3_K": 3.86, "heat_carriers": {"median_free_path_nm": 17, "median_speed_km_per_s": 4.4, "median_lifetime_ps": 2.9, "percent_of_heat_capacity_that_carries_half_the_heat": 0.64}, "frequency_below_which_heat_is_carried_cm-1": {"50%": 101, "90%": 274}, "percent_of_heat_by_frequency_cm-1": {"0 to 50": 16, "50 to 100": 34, "100 to 150": 20, "150 to 200": 11, "200 to 250": 7, "250 to 300": 4, "300 to 350": 3, "350 to 400": 2, "over 400": 4}, "percent_of_heat_by_branch": {"1": 28, "2": 19, "3": 20, "4": 3, "5": 5, "6": 1, "7 to 54": 24}, "modes_that_carry_the_most_heat": [{"branch": 1, "at": "q = (1/9, 0, 0)", "equivalent_wavevectors": 4, "frequency_cm-1": 41, "speed_km_per_s": 4.8, "lifetime_ps": 30, "percent_of_heat": 6.0}, {"branch": 3, "at": "q = (1/9, 0, 1/5)", "equivalent_wavevectors": 8, "frequency_cm-1": 98, "speed_km_per_s": 8.6, "lifetime_ps": 5.7, "percent_of_heat": 5.7}, {"branch": 3, "at": "q = (0, 0, 1/5)", "equivalent_wavevectors": 2, "frequency_cm-1": 70, "speed_km_per_s": 9.2, "lifetime_ps": 15, "percent_of_heat": 4.8}, {"branch": 3, "at": "q = (1/9, 0, 0)", "equivalent_wavevectors": 4, "frequency_cm-1": 64, "speed_km_per_s": 7.6, "lifetime_ps": 7.1, "percent_of_heat": 3.5}, {"branch": 1, "at": "q = (1/9, 0, 1/5)", "equivalent_wavevectors": 8, "frequency_cm-1": 50, "speed_km_per_s": 4.3, "lifetime_ps": 11, "percent_of_heat": 2.7}, {"branch": 1, "at": "q = (0, 0, 1/5)", "equivalent_wavevectors": 2, "frequency_cm-1": 38, "speed_km_per_s": 4.8, "lifetime_ps": 30, "percent_of_heat": 2.6}, {"branch": 2, "at": "q = (0, 0, 1/5)", "equivalent_wavevectors": 2, "frequency_cm-1": 38, "speed_km_per_s": 4.8, "lifetime_ps": 30, "percent_of_heat": 2.6}, {"branch": 2, "at": "q = (1/9, 1/9, 0)", "equivalent_wavevectors": 4, "frequency_cm-1": 57, "speed_km_per_s": 4.6, "lifetime_ps": 16, "percent_of_heat": 2.3}], "heat_capacity_weighted_anharmonic_linewidth_percent_of_frequency": 3.8, "cubic_forces_at_classical_thermal_displacements_percent_of_harmonic": 18, "four_phonon_percent_of_heat_carrying_phonons_scattering": 9, "tunnelling_percent_of_conductivity": 17}, "ground_state": {"method": "r²SCAN+U", "program": "dft", "energy_above_hull_meV_per_atom": 4, "magnetic_order": "antiferromagnetic"}, "notes_on_the_results": {"notes": ["The conductivity would be 9% higher without four-phonon scattering, and unchanged in the relaxation-time approximation.", "Our own correction for the longest sound waves, which phono3py's mesh samples poorly, gives 13% of the conductivity.", "The grains' walls are taken to scatter every phonon. The conductivity in grains includes 1.1 W/(m K) of tunnelling, which was calculated again with the walls' scattering added to the modes' widths. The values by axis within one grain include tunnelling.", "Tunnelling isn't calculated again for the mean values without four-phonon scattering and with one isotope of each element, but is held at 1.1 W/(m K).", "By the fitted force constants, the lowest optical mode at Γ is 138 cm⁻¹, moving the atoms mostly perpendicular to c, with 49% of its kinetic energy on V, 40% on As and 10% on O; and the lowest mode of the waves that double the cell, at Z, is 85 cm⁻¹, moving the atoms mostly perpendicular to c, with 28% of its kinetic energy on Fe, 28% on As, 24% on O and 21% on V. A mode can be low because its atoms are heavy, so these shares needn't show which atom is held most loosely.", "A separate calculation of its harmonic spectrum, by frozen waves, found no imaginary mode at its own wavevectors."]}, "run_times": {"this_property": ["Drawing of randomly displaced supercells: 3 s on 4 vCPUs (AMD EPYC).", "r²SCAN+U single point, 44 runs (spin-polarised): from 49 s (144 atoms, 4 k-points) to 9.0 min (180 atoms, 2×2×2 k-mesh) on 16 vCPUs, summing to 2.0 h.", "PBEsol+U single point, 2 runs (36 atoms, 32 k-points, spin-polarised): 24 to 40 s each on 4 vCPUs (Intel Xeon).", "PBEsol+U single point (36 atoms, 147 k-points, spin-polarised): 20 s on 16 vCPUs (Intel Xeon).", "PBEsol+U search for the lowest filling of the orbitals (36 atoms, 9 k-points, spin-polarised, light settings): 55 s on 4 vCPUs (Intel Xeon).", "PBEsol+U relaxation (36 atoms, 32 k-points, spin-polarised, 6 steps): 16 s on 16 vCPUs (Intel Xeon).", "PBEsol+U single point with band energies, 3 runs (36 atoms, 147 k-points, spin-polarised): from 40 s (bands at 14 k-points) to 56 s (bands at 40 k-points) on 16 vCPUs (Intel Xeon), summing to 2.3 min.", "PBEsol+U DFPT permittivity and Born charges with their ground state (36 atoms, 75 k-points, further k-points of its own for the field's response, spin-polarised): 71 s on 16 vCPUs (AMD EPYC).", "phono3py and FourPhonon, phonon Boltzmann transport with three-phonon scattering and randomly sampled four-phonon processes, after a fit of force constants to given forces (18 atoms, 405 three-phonon q-points): 2.5 min on 16 vCPUs (AMD EPYC).", "Together these used 33 vCPU-hours."]}}